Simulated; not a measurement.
{"formula": "Au2Zn", "space_group": "Cmcm", "property": "optical response and colour of a metal", "method": {"name": "r²SCAN", "program": "dft", "known_error": "In our tests on 21 metals, its reflectance near 633 nm missed the measured one by 4 percentage points in the median, but by 19 to 28 in copper, TiN and AuAl₂, and in an earlier test by 38 in VN."}, "notes": ["The spectrum is that of independent particles, without local fields or spin–orbit coupling. The free electrons' damping isn't calculated, but taken as 0.1 eV. The transitions between bands are smeared by 0.1 eV, and their lifetimes, which would smooth peaks and dips, are left out.", "A reflectance is a flat surface's at normal incidence, and the colour is that of its mirror reflection in daylight. They and ε are means over polarisations. The film is free-standing and has that mean ε, and the sunlight is AM1.5G. The sphere is far smaller than the wavelength, and a value for a range is a mean over photon energy.", "r²SCAN puts the filled d bands of Au too high, so any transitions from them begin too low, in a true metal by some tenths of an eV.", "The lowest plasmon is taken as the first energy at which ε₁ rises through zero with an ε₂ under 2, or under 5 if that zero is sharp."], "caution": "The crystal's structure or ground state is in some doubt; see the notes after the results.", "values": {"unscreened_plasma_energy_of_free_electrons_eV": 7.55, "least_unscreened_plasma_energy_over_polarisations_eV": 6.88, "polarisation_of_plasmon_and_onset": "along a", "lowest_plasmon_eV": null, "interband_onset_eV": null, "reflectance_percent": {"450 nm": 60, "550 nm": 69, "633 nm": 80, "650 nm": 82}, "permittivity_at_633_nm": {"ε1": -16, "ε2": 8.6}, "interband_ε2": {"0.5 eV": 56, "0.75 eV": 54, "1 eV": 41, "1.25 eV": 24, "1.5 eV": 16, "2 eV": 8.1, "3 eV": 7.1, "5 eV": 4.6}, "plasmonic_quality_−ε1/ε2_at_633_nm": 1.8, "colour_CIELAB": {"L*": 87, "a*": 3, "b*": 9, "C*": 9}, "sunlight_absorbed_by_an_opaque_piece_percent": 22, "daylight_through_a_10_nm_film_percent": 35, "width_of_hyperbolic_range_eV": 0.0, "absorption_of_a_small_sphere_in_water_um2_per_um3": {"400 to 700 nm": 23, "700 to 1350 nm": 1.8}, "mean_interband_ε2_from_800_to_2500_nm": 38}, "structure": {"cell": {"a": 3.742, "b": 12.501, "c": 4.189}, "sites": [["Au", "4c", 0, 0.0751, 0.25], ["Au", "4c", 0, 0.7601, 0.25], ["Zn", "4c", 0, 0.4134, 0.25]], "relaxed_in": "r²SCAN", "starting_structure": "a guess, made by putting other elements into another crystal's structure, and relaxing or resizing it with learned potentials"}, "ground_state": {"method": "r²SCAN", "program": "dft", "energy_above_hull_meV_per_atom": 11, "magnetic_order": "none"}, "notes_on_the_results": {"notes": ["The free electrons' plasma energy is 7.55 eV (8.0 along a, 6.9 along b and 7.7 along c). The plasmon is given for light polarised along a, where the crystal conducts best. That polarisation's ε₁ first rises through zero at 5.65 eV, but with an ε₂ of 3.9 that is too damped to count as a plasmon. With such a loss a zero counts only if its width is under a fifth of its energy, and this one's width is 3.78 eV. That polarisation has no plasmon up to 22 eV.", "For light polarised along a, the ε₂ of the transitions between bands is already over 1 at 0.3 eV, the lowest energy that is looked at, so no onset is given.", "The absorption of a small sphere of it in water has no strong, clear peak between 0.5 and 5 eV, but rises to 93 μm² per μm³ by 5 eV. The sphere's plasmon needs ε₁ near −3.5 and a small ε₂.", "From 6.82 eV to 8 eV, the highest that is looked at, ε₁ is negative for one polarisation and positive for another, and that is the widest of several such stretches. But to count as hyperbolic it has to be larger in size than ε₂ in both, and no such range is 0.05 eV wide. Within that stretch it comes nearest at 6.96 eV, where ε is 0.14 + 4.0i along a, 0.14 + 4.1i along b and −0.16 + 4.3i along c.", "The remaining notes are on the crystal's structure and ground state.", "Another structure of this formula, one built by analogy with a form of MgAu₂, in space group Immm, lies 6 meV per atom below the crystal."]}, "run_times": {"this_property": ["r²SCAN single point with independent-particle optics (6 atoms, 648 k-points, 324-point k-mesh for the optics, 82 bands, k·p interpolation between the k-points): 51 s on 4 vCPUs (Intel Xeon)."]}}